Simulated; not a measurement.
{"material": "amorphous SiO₂/largely crystalline HfO₂ with an oxide layer of 50% C and 50% Dy", "family": "dipole layers between amorphous silica and largely crystalline hafnia", "design": {"dopant": "Dy", "codopant": "C", "share": 50}, "added_cations_1e14_per_cm2": {"C": 3.63, "Dy": 3.63}, "method": "Learned potentials made this structure. NEP89 quenched the two films, and PET-MAD relaxed them, and then, with every mass set to 25 u, melted the middle of the stack at 5000 K, held it at 3200 K for 4.5 ps, cooled it to 1400 K in 9 ps and then to 100 K, and relaxed it. r²SCAN in our DFT code at 500 eV (PAW, Γ point, dipole correction) then relaxed it for up to 12 steps, towards 0.12 eV/Å. Atoms tagged 0 stayed where the potentials put them, and those tagged 2 moved as one body. The undoped stacks' and crystalline oxides' values were calculated beforehand in our DFT code, with the same PAW files. A threshold shift is the vacuum step of a blank, which is the same stack with a layer of HfO₂, less this stack's. The learned potential is poor for open 4f shells, so it melted Y in place of Dy, and only the DFT relaxation tells the two apart. There Dy is trivalent, with its 4f electrons held in the core, so their levels are left out of the gap. In trials with C alone, no chain of bonds joined the silica to the hafnia in 12 of 16 cells. The shift of such a cell is that of two separate faces with the oxide between them, and not of a bonded gate stack. About half of the carbon was free CO₂.", "check_against_measurements": "This method missed its check: for six elements, differences between mean shifts were 0.32 V off, where 0.25 was allowed and predicting no change gives 0.44. That supports a large change's direction, and not its size. The other quantities are unchecked. No measured shift was compared for C. Measured with Dy alone, in other stacks: about −0.25 V from a 1 nm cap, of which an unknown share reached the interface (Van Elshocht et al., Journal of Vacuum Science and Technology B 27, 209, 2009).", "limits": "There is no silicon channel, gate metal or fixed charge, and the layer was put at the interface by hand. The potentials have no explicit long-range electrostatics. PET-MAD's energies favour large dipoles more than r²SCAN's do, so it probably exaggerates differences between layers. The slab's free faces can set its gap. The melt's height is fixed by an assumed volume for each oxide, which the added thickness mostly repeats.", "note": "This is one small glass. Its step scatters from glass to glass by 0.6 to 1.2 V, depending on the layer, so only the mean of many is a prediction. A state's shares are as our DFT code divides it among the atoms, and another division would give other shares.", "caution": "Some of these results are doubtful; see the notes after them.", "zero_of_the_shifts": "The blank only adds HfO₂ to HfO₂, which should shift nothing, yet its vacuum step lies 0.26 ± 0.05 V from that of the stack with no layer, for an unknown cause. So the zero of these shifts is unsure by about that much, and those from the blank were mostly more negative than the measured ones.", "threshold_shift_of_all_cells_V": {"mean": -0.302, "standard_error": 0.087, "cells": 124, "mean_from_the_stack_with_no_layer": -0.033}, "r2SCAN": {"vacuum_step_hafnia_less_silica_eV": -0.148, "slab_gap_eV": 4.188, "highest_filled_state_shares": {"Si": 0.0, "O": 0.95, "Hf": 0.02, "Dy": 0.02, "C": 0.01}, "lowest_empty_state_shares": {"Si": 0.29, "O": 0.68, "Hf": 0.0, "Dy": 0.02, "C": 0.0}, "threshold_shift_V": -1.1, "largest_force_left_eV_per_angstrom": 0.558, "dopants": {"C": {"effective_coordination_number": 2.71, "oxygen_bond_angstrom": 1.251, "share_of_its_oxygens_on_Si": 0.0, "share_of_its_oxygens_on_Hf": 0.18}, "Dy": {"effective_coordination_number": 4.83, "oxygen_bond_angstrom": 2.241, "share_of_its_oxygens_on_Si": 0.12, "share_of_its_oxygens_on_Hf": 0.38}}, "Si_O_Si_bridges": 47, "oxygens_on_one_Si": 2, "O_O_bonds": 0}, "structure_from_the_learned_potentials": {"cell_angstrom": [10.5, 10.5, 30.0], "elements": "Si O O O O O O Si O Si O O Si O Si Si O O O O O O O Si O Si Si Si O Si O O Si O Si O O O Si Si O O O O O O Si Si O O O O O O Si Si O O O O O Si Si O O O O Si O Si O Si Hf O O Hf O O Hf Hf Hf O O Hf O O Hf O O O O O O Hf Hf O O Hf O O O O O O O O Hf O O Hf O O Hf Hf O O Hf O O O O O O Hf O Hf O O O Hf O O O Hf Hf Hf Hf O O O O O Hf Hf O Dy O C O O O O O O O C O Dy Dy Dy O C O C O O", "tags": "1110101010101110100110010101011000111110100101100001110011010011010000012111122211122211212122121112111211122212212212112221211112122121212122221111111111111111111111", "positions_angstrom": [[7.389, 4.168, 12.054], [2.607, 10.16, 11.457], [8.551, 3.796, 16.892], [4.388, 4.452, 6.245], [2.422, 7.466, 11.8], [7.135, 4.186, 6.178], [2.389, 2.283, 12.029], [8.097, 5.47, 6.554], [6.75, 2.707, 12.304], [2.338, 1.19, 5.99], [6.417, 1.435, 9.975], [5.652, 2.505, 7.623], [5.734, 7.459, 9.779], [7.118, 6.632, 9.94], [10.049, 5.285, 12.83], [0.326, 8.301, 8.615], [8.302, 8.342, 12.064], [5.387, 7.601, 8.223], [7.51, 8.94, 7.156], [7.018, 0.07, 12.175], [4.148, 6.215, 13.213], [2.685, 3.723, 7.958], [7.8, 0.941, 7.747], [1.753, 3.612, 11.334], [9.202, 10.196, 5.601], [6.238, 1.357, 11.589], [0.176, 9.542, 5.932], [3.486, 6.256, 11.69], [9.549, 5.746, 5.853], [3.233, 1.145, 11.245], [9.891, 6.354, 11.586], [5.148, 8.707, 5.961], [6.307, 1.23, 8.394], [0.181, 9.492, 7.547], [1.792, 8.806, 11.153], [4.97, 8.303, 18.686], [9.566, 8.162, 9.641], [4.546, 6.703, 10.556], [7.355, 5.189, 9.266], [5.132, 10.328, 6.217], [2.456, 8.72, 14.904], [1.743, 5.409, 6.017], [5.978, 4.854, 8.459], [2.847, 4.837, 11.236], [0.517, 6.892, 7.824], [3.351, 1.575, 9.676], [5.766, 6.524, 13.41], [0.481, 6.482, 6.25], [0.49, 7.967, 5.465], [2.345, 2.781, 5.532], [3.814, 0.568, 5.672], [6.109, 8.89, 10.448], [1.631, 8.607, 9.546], [0.615, 4.186, 12.304], [2.765, 4.144, 6.387], [6.256, 7.944, 6.892], [7.74, 4.186, 10.459], [5.922, 8.074, 12.878], [8.501, 5.274, 8.129], [4.682, 1.111, 11.93], [6.557, 0.323, 5.555], [7.849, 10.387, 6.485], [6.825, 9.0, 11.906], [0.308, 8.876, 11.816], [1.267, 0.123, 5.36], [1.265, 3.019, 9.86], [5.297, 0.058, 7.843], [2.272, 2.344, 8.703], [1.971, 1.234, 7.573], [5.749, 4.013, 7.069], [7.004, 6.656, 6.274], [9.621, 7.908, 11.248], [10.017, 2.173, 24.205], [7.308, 9.263, 19.021], [6.921, 3.935, 20.877], [0.459, 5.714, 20.478], [9.799, 9.282, 18.871], [3.619, 3.922, 24.631], [2.176, 7.42, 23.11], [4.767, 5.67, 24.197], [2.859, 3.958, 18.995], [9.91, 0.416, 20.829], [4.6, 7.434, 20.902], [10.015, 5.672, 24.213], [6.017, 5.671, 22.613], [6.059, 0.42, 24.579], [0.482, 2.194, 20.521], [1.749, 2.164, 18.928], [8.867, 7.423, 24.64], [1.226, 10.486, 15.39], [8.87, 0.429, 24.639], [1.891, 0.487, 20.978], [8.868, 3.921, 24.635], [4.766, 9.168, 24.203], [0.655, 9.172, 20.46], [0.766, 9.166, 22.628], [7.136, 2.086, 18.992], [8.386, 3.934, 19.305], [3.158, 3.743, 17.01], [0.81, 3.924, 24.578], [7.233, 7.407, 20.88], [1.861, 3.946, 20.888], [9.924, 7.479, 20.621], [3.294, 9.169, 22.816], [7.494, 9.488, 14.944], [3.465, 6.902, 17.083], [3.234, 7.313, 19.227], [8.546, 2.174, 22.816], [0.81, 0.422, 24.578], [7.432, 7.422, 23.106], [5.865, 0.521, 14.772], [3.618, 7.42, 24.63], [10.018, 9.172, 24.215], [5.856, 5.832, 20.522], [8.545, 9.174, 22.829], [3.291, 5.671, 22.814], [8.537, 0.401, 19.395], [0.773, 2.171, 22.622], [9.533, 5.614, 18.934], [7.214, 0.395, 21.002], [0.765, 5.675, 22.626], [3.297, 2.169, 22.821], [6.06, 3.927, 24.578], [5.885, 1.995, 20.507], [3.619, 0.418, 24.634], [5.842, 9.036, 20.418], [4.211, 2.592, 19.662], [4.738, 0.231, 20.375], [1.74, 5.735, 18.88], [7.433, 0.424, 23.111], [1.902, 7.362, 20.94], [8.544, 5.674, 22.825], [6.058, 7.417, 24.574], [8.523, 7.499, 19.062], [7.43, 3.924, 23.106], [3.121, 0.628, 19.196], [4.766, 2.171, 24.21], [2.237, 9.177, 19.119], [6.02, 2.177, 22.627], [6.992, 5.745, 18.865], [0.809, 7.423, 24.588], [6.02, 9.167, 22.621], [2.181, 3.92, 23.105], [2.182, 0.42, 23.107], [0.378, 8.387, 15.626], [5.728, 7.239, 16.952], [4.27, 5.366, 19.414], [1.311, 9.256, 15.301], [2.314, 4.51, 15.116], [6.4, 5.394, 12.422], [9.761, 3.935, 20.801], [3.214, 2.484, 15.172], [8.092, 7.418, 17.052], [6.451, 6.498, 14.863], [9.572, 2.203, 18.972], [2.893, 3.554, 15.742], [10.299, 6.096, 14.209], [8.702, 7.648, 15.099], [3.656, 0.306, 15.405], [1.993, 6.609, 15.592], [8.686, 4.4, 12.978], [6.295, 9.89, 15.141], [10.169, 2.486, 15.874], [9.364, 3.123, 16.381], [5.425, 9.103, 15.74], [3.736, 0.472, 17.409]]}, "structure_after_r2SCAN": {"cell_angstrom": [10.5, 10.5, 30.0], "elements": "Si O O O O O O Si O Si O O Si O Si Si O O O O O O O Si O Si Si Si O Si O O Si O Si O O O Si Si O O O O O O Si Si O O O O O O Si Si O O O O O Si Si O O O O Si O Si O Si Hf O O Hf O O Hf Hf Hf O O Hf O O Hf O O O O O O Hf Hf O O Hf O O O O O O O O Hf O O Hf O O Hf Hf O O Hf O O O O O O Hf O Hf O O O Hf O O O Hf Hf Hf Hf O O O O O Hf Hf O Dy O C O O O O O O O C O Dy Dy Dy O C O C O O", "tags": "1110101010101110100110010101011000111110100101100001110011010011010000012111122211122211212122121112111211122212212212112221211112122121212122221111111111111111111111", "positions_angstrom": [[7.288, 4.134, 12.027], [2.551, 10.173, 11.446], [8.058, 3.078, 16.57], [4.388, 4.452, 6.245], [2.355, 7.461, 11.734], [7.135, 4.186, 6.178], [2.394, 2.29, 11.985], [8.097, 5.47, 6.554], [6.742, 2.637, 12.298], [2.338, 1.19, 5.99], [6.409, 1.398, 9.978], [5.652, 2.505, 7.623], [5.7, 7.422, 9.776], [7.091, 6.608, 9.95], [10.0, 5.193, 12.723], [0.326, 8.301, 8.615], [8.258, 8.236, 12.032], [5.387, 7.601, 8.223], [7.51, 8.94, 7.156], [7.007, -0.013, 12.16], [3.992, 6.186, 13.14], [2.685, 3.723, 7.958], [7.8, 0.941, 7.747], [1.675, 3.556, 11.273], [9.202, 10.196, 5.601], [6.231, 1.284, 11.592], [0.176, 9.542, 5.932], [3.386, 6.234, 11.599], [9.549, 5.746, 5.853], [3.226, 1.135, 11.232], [9.892, 6.304, 11.51], [5.148, 8.707, 5.961], [6.307, 1.23, 8.394], [0.181, 9.492, 7.547], [1.738, 8.823, 11.14], [4.35, 8.123, 18.451], [9.547, 8.148, 9.611], [4.48, 6.654, 10.492], [7.355, 5.175, 9.267], [5.132, 10.328, 6.217], [2.649, 8.498, 14.616], [1.743, 5.409, 6.017], [5.978, 4.854, 8.459], [2.691, 4.842, 11.16], [0.517, 6.892, 7.824], [3.369, 1.588, 9.667], [5.631, 6.427, 13.357], [0.481, 6.482, 6.25], [0.49, 7.967, 5.465], [2.345, 2.781, 5.532], [3.814, 0.568, 5.672], [6.06, 8.852, 10.442], [1.619, 8.639, 9.529], [0.428, 4.007, 12.153], [2.765, 4.144, 6.387], [6.256, 7.944, 6.892], [7.708, 4.15, 10.447], [5.861, 7.982, 12.833], [8.501, 5.274, 8.129], [4.671, 1.025, 11.924], [6.557, 0.323, 5.555], [7.849, 10.387, 6.485], [6.788, 8.917, 11.898], [0.251, 8.854, 11.789], [1.267, 0.123, 5.36], [1.21, 2.95, 9.805], [5.297, 0.058, 7.843], [2.272, 2.344, 8.703], [1.971, 1.234, 7.573], [5.749, 4.013, 7.069], [7.004, 6.656, 6.274], [9.591, 7.862, 11.212], [9.74, 1.446, 23.848], [6.905, 8.502, 18.562], [6.668, 3.26, 20.414], [0.166, 4.943, 20.138], [9.451, 8.542, 18.569], [3.342, 3.195, 24.274], [1.9, 6.694, 22.752], [4.49, 4.943, 23.84], [2.577, 3.225, 18.615], [9.615, -0.322, 20.481], [4.342, 6.734, 20.481], [9.738, 4.946, 23.856], [5.74, 4.944, 22.255], [5.782, -0.307, 24.222], [0.295, 1.381, 20.159], [1.561, 1.359, 18.594], [8.59, 6.697, 24.283], [1.369, 10.267, 14.924], [8.594, -0.298, 24.282], [1.63, -0.275, 20.631], [8.591, 3.194, 24.278], [4.489, 8.441, 23.846], [0.338, 8.433, 20.127], [0.49, 8.439, 22.271], [6.884, 1.302, 18.648], [8.215, 2.999, 18.98], [2.722, 3.223, 16.599], [0.533, 3.197, 24.22], [6.958, 6.737, 20.6], [1.6, 3.204, 20.52], [9.658, 6.715, 20.286], [3.018, 8.442, 22.458], [7.69, 9.355, 14.964], [3.371, 6.394, 16.806], [2.937, 6.644, 18.888], [8.269, 1.447, 22.458], [0.534, -0.304, 24.221], [7.155, 6.696, 22.749], [6.116, 0.453, 14.765], [3.342, 6.694, 24.273], [9.741, 8.445, 23.858], [5.563, 5.15, 20.131], [8.268, 8.448, 22.471], [3.014, 4.944, 22.457], [8.245, -0.362, 19.029], [0.496, 1.445, 22.265], [9.036, 4.816, 18.698], [6.935, -0.368, 20.625], [0.488, 4.949, 22.269], [3.021, 1.443, 22.464], [5.783, 3.201, 24.221], [5.589, 1.303, 20.156], [3.342, -0.308, 24.277], [5.536, 8.385, 20.101], [4.003, 1.932, 19.249], [4.431, -0.397, 20.194], [1.392, 5.01, 18.542], [7.156, -0.303, 22.754], [1.629, 6.649, 20.588], [8.267, 4.947, 22.468], [5.782, 6.69, 24.217], [8.232, 6.768, 18.778], [7.153, 3.197, 22.749], [2.912, -0.242, 18.824], [4.489, 1.444, 23.853], [1.794, 8.462, 18.704], [5.743, 1.45, 22.27], [6.405, 5.658, 18.399], [0.532, 6.696, 24.23], [5.743, 8.44, 22.264], [1.904, 3.194, 22.748], [1.905, -0.307, 22.75], [0.557, 8.186, 15.309], [5.639, 7.124, 16.859], [3.923, 4.662, 19.12], [1.483, 9.04, 14.947], [2.519, 4.212, 14.635], [6.2, 5.29, 12.322], [9.536, 3.083, 20.456], [3.416, 2.197, 14.76], [8.15, 6.873, 16.756], [6.234, 6.324, 14.805], [9.366, 1.373, 18.567], [2.889, 3.2, 15.314], [10.434, 5.92, 14.082], [8.877, 7.497, 15.004], [3.806, 0.062, 15.075], [2.146, 6.319, 15.113], [8.551, 4.488, 12.959], [6.491, 9.797, 15.112], [9.457, 2.006, 15.053], [8.766, 2.524, 15.815], [5.573, 9.013, 15.616], [3.576, 0.04, 17.059]]}, "notes_on_the_results": {"known_limit": "Where our DFT code holds a lanthanide's 4f shell in the core, it uses pslibrary's PAW files with an added f projector. That projector was set by agreement with VASP, so a repeat in VASP isn't wholly independent. "}, "run_times": ["melt and quench of 2 cells with the learned potential PET-MAD, 64 runs (166 atoms): 3,417 to 6,874 s each on 4 vCPUs (AMD EPYC, Intel Xeon).", "r²SCAN relaxation in our DFT code, 124 runs (166 atoms): 164 to 922 s each on 16 vCPUs (AMD EPYC, Intel Xeon).", "HSE06 single point in our DFT code, 4 runs (166 atoms): 474 to 797 s each on 16 vCPUs (AMD EPYC, Intel Xeon)."]}